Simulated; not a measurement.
{"formula": "Ba6Pd3Ag", "space_group": "P2_1/m", "property": "orbital make-up of the electronic states", "method": {"name": "r²SCAN, with Löwdin's projections of the states", "program": "our DFT code", "known_error": "In our tests on 61 crystals, our DFT code and VASP agreed within 0.05 eV on a centre and 1 point on a share nine times in ten, but another choice of orbitals often changes a share by 10 to 60% of itself, and typically moves a centre by 0.1 eV, or by 0.3 for an early metal's d and 0.7 for a metal's p."}, "notes": ["Our DFT code projects the states on free atoms' orbitals, made orthogonal by Löwdin's method, and our own script averages over energy, so counts and shares are approximate.", "A shell's centre is the mean energy of the middle 80% of its filled states, over all its element's atoms, and its marks are the means around their 10% and 90% points. Its count includes its share of the bonds, so a formally empty shell has one too.", "Energies are from the Fermi level, and states are counted down to −12 eV, or −17 for Ba 5p. A shell may have gaps between its marks, so its centre is a mean and needn't be a level. Weight in a distant band can pull a mark far out, and the centre too.", "Densities of states are of both spins, and are converged to about 5%, except beside narrow peaks and in dips. Those at the Fermi level are averaged over about 0.1 eV, so beside a steep edge they take in its tail.", "The rest of the states lies in shells that aren't named, such as most elements' outer s, or in no orbital, as between the atoms. Most metals' empty p shells aren't projected on, so their neighbours' counts and shares take in part of that weight.", "The empty d shell of Ba is projected on for the shares, and not for the counts.", "The d shell of Ba is wide enough to take in part of the neighbours' states, so its weight at the Fermi level can be too high.", "These states are calculated without spin–orbit coupling, which would split Ba 5p."], "structure": {"cell": {"a": 13.307, "b": 4.665, "c": 13.464, "beta": 109.44}, "sites": [["Ba", "2e", 0.0388, 0.25, 0.3945], ["Ba", "2e", 0.1076, 0.25, 0.9426], ["Ba", "2e", 0.3774, 0.25, 0.5391], ["Ba", "2e", 0.5734, 0.25, 0.9084], ["Ba", "2e", 0.7159, 0.25, 0.2438], ["Ba", "2e", 0.7777, 0.25, 0.7379], ["Pd", "2e", 0.0549, 0.25, 0.1649], ["Pd", "2e", 0.3425, 0.25, 0.9209], ["Pd", "2e", 0.8025, 0.25, 0.5023], ["Ag", "2e", 0.4456, 0.25, 0.3]], "relaxed_in": "r²SCAN", "starting_structure": "a calculated one from the Alexandria database"}, "values": {"filled_shells": {"Ba 5p": {"electrons_per_atom": 6.0, "centre_eV": -14.29, "lower_mark_eV": -14.6, "upper_mark_eV": -14.1}, "Pd 4d": {"electrons_per_atom": 9.7, "centre_eV": -2.87, "lower_mark_eV": -3.1, "upper_mark_eV": -2.7}, "Ag 4d": {"electrons_per_atom": 9.9, "centre_eV": -4.86, "lower_mark_eV": -4.9, "upper_mark_eV": -4.8}}, "states_at_the_fermi_level_per_eV_per_atom": 0.65, "mean_states_per_eV_per_atom_in_ranges_from_the_fermi_level": {"−1.5 to 0 eV": 0.33, "−0.3 to 0 eV": 0.47, "0 to 0.3 eV": 0.72, "0 to 1.5 eV": 1.18}, "shares_at_the_fermi_level_percent": {"Ba 5d": 67, "Pd 4d": 2, "the rest": 31}, "states_at_the_fermi_level_per_eV_per_atom_of_its_element": {"Ba 5d": 0.73, "Pd 4d": 0.046, "Ag 4d": 0.021}}, "ground_state": {"method": "r²SCAN", "program": "our DFT code", "energy_above_hull_meV_per_atom": 30, "magnetic_order": "none"}, "notes_on_the_results": {"notes": ["Within 1.5 eV of the Fermi level the density of states, per eV and atom and averaged over about 0.1 eV, is highest (2.10) at the upper end of that range. Unaveraged, it is under 0.002, as in a gap or a very light band, from about −1.48 to −1.13 eV."]}, "run_times": {"this_property": ["Our DFT code, r²SCAN single point with density of states, 2 runs (20 atoms, 72 k-points, 504-point k-mesh for the density of states): 2.5 to 4.3 min each on 16 vCPUs.", "Of these, the runs added for the analysis of the shells (methods run: r²SCAN) used 69 vCPU-minutes.", "Of these, the runs added for the analysis of the Fermi level (methods run: r²SCAN) used 40 vCPU-minutes.", "A calculation may also rest on runs that weren't added for it."]}}